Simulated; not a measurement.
{"formula": "C18H18CoN4O6", "space_group": "P-1", "property": "infrared spectrum", "method": {"name": "r²SCAN+rVV10, from the harmonic vibrations at Γ and the Born charges, with those charges from Berry phases, and with the electronic permittivity in HSE06", "program": "dft", "known_error": "In our tests of r²SCAN on 200 measured infrared and Raman lines of 41 crystals, half of the frequencies were within 1.6% and nine in ten within 7%, soft ones worst, but no intensity was compared with a measurement; none of those tests was on a magnet."}, "notes": ["In our tests HSE06's electronic permittivity was 5% below the measured one in MnO, and 7 to 25% below PBEsol+U's in four oxides.", "By symmetry, the optical modes are 69Ag, seen in Raman spectra alone; and 69Au, seen in infrared spectra alone.", "Only a few kinds of bond are examined in naming a mode's motion, so it may also stretch others.", "The lines are at their harmonic, transverse frequencies. Stability away from Γ wasn't calculated. Intensities are areas, averaged over directions and for a mole of the formula as it's written. A relative one has the largest as 100, and is null where symmetry forbids the line. Only the main shares of the kinetic energy are given.", "Harmonic stretches of bonds to H lie several per cent above the real ones.", "The remaining notes are on the crystal's structure and ground state.", "Without a U, the gap in r²SCAN+rVV10 of a compound with moments on an open d shell can be several times too narrow.", "r²SCAN+rVV10 can choose the wrong magnetic order, or give one to a crystal that really has none."], "caution": "Some of these results are doubtful; see the notes after them.", "structure": {"cell": {"a": 6.924, "b": 8.491, "c": 8.762, "alpha": 100.28, "beta": 114.08, "gamma": 102.63}, "sites": [["N", "2i", 0.1316, 0.9855, 0.2565], ["N", "2i", 0.2677, 0.0646, 0.5462], ["H", "2i", 0.073, 0.6468, 0.0837], ["H", "2i", 0.1727, 0.4465, 0.2542], ["H", "2i", 0.1775, 0.2336, 0.3963], ["H", "2i", 0.2839, 0.9818, 0.9103], ["H", "2i", 0.3189, 0.1364, 0.6712], ["H", "2i", 0.3195, 0.8428, 1.0048], ["H", "2i", 0.3297, 0.5375, 0.5772], ["H", "2i", 0.3889, 0.8287, 0.7381], ["H", "2i", 0.405, 0.5452, 0.1263], ["Co", "1a", 0, 0, 0], ["C", "2i", 0.1399, 0.6853, 0.2249], ["C", "2i", 0.1712, 0.8492, 0.3156], ["C", "2i", 0.1908, 0.1096, 0.3979], ["C", "2i", 0.1959, 0.5747, 0.3218], ["C", "2i", 0.2579, 0.8981, 0.4992], ["C", "2i", 0.2842, 0.6261, 0.5049], ["C", "2i", 0.3176, 0.7888, 0.597], ["C", "2i", 0.3515, 0.2809, 1.0027], ["C", "2i", 0.4417, 0.4658, 0.0373], ["O", "2i", 0.2035, 0.8824, 0.9305], ["O", "2i", 0.233, 0.2349, 0.0743], ["O", "2i", 0.3966, 0.1801, 0.9057]], "relaxed_in": "r²SCAN+rVV10", "starting_structure": "a measured one from the Crystallography Open Database"}, "values": {"infrared_active_lines": 69, "strongest_line_cm-1": 3332, "its_intensity_km_per_mol": 3104, "total_intensity_km_per_mol": 16574, "highest_polar_longitudinal_frequency_cm-1": 3577, "lines": [{"frequency_cm-1": 53, "symmetry": "Ag", "relative_intensity": null, "raman_active": true, "kinetic_energy": "C 79%"}, {"frequency_cm-1": 57, "symmetry": "Au", "relative_intensity": 0, "raman_active": false, "kinetic_energy": "C 55%, O 21%"}, {"frequency_cm-1": 75, "symmetry": "Ag", "relative_intensity": null, "raman_active": true, "kinetic_energy": "C 79%", "motion": "shifts C₇H₆N₂ groups"}, {"frequency_cm-1": 81, "symmetry": "Au", "relative_intensity": 0, "raman_active": false, "kinetic_energy": "C 61%, N 24%", "motion": "turns C₇H₆N₂ groups"}, {"frequency_cm-1": 98, "symmetry": "Ag", "relative_intensity": null, "raman_active": true, "kinetic_energy": "C 69%", "motion": "shifts C₇H₆N₂ groups"}, {"frequency_cm-1": 104, "symmetry": "Au", "relative_intensity": 0, "raman_active": false, "kinetic_energy": "C 56%"}, {"frequency_cm-1": 107, "symmetry": "Ag", "relative_intensity": null, "raman_active": true, "kinetic_energy": "C 49%, O 26%, N 16%"}, {"frequency_cm-1": 112, "symmetry": "Ag", "relative_intensity": null, "raman_active": true, "kinetic_energy": "C 37%, O 28%, N 27%"}, {"frequency_cm-1": 115, "symmetry": "Au", "relative_intensity": 0, "raman_active": false, "kinetic_energy": "C 72%"}, {"frequency_cm-1": 124, "symmetry": "Ag", "relative_intensity": null, "raman_active": true, "kinetic_energy": "C 67%, H 27%"}, {"frequency_cm-1": 128, "symmetry": "Au", "relative_intensity": 0, "raman_active": false, "kinetic_energy": "C 50%, O 28%"}, {"frequency_cm-1": 147, "symmetry": "Ag", "relative_intensity": null, "raman_active": true, "kinetic_energy": "O 44%, C 32%, N 18%"}, {"frequency_cm-1": 147, "symmetry": "Au", "relative_intensity": 0, "raman_active": false, "kinetic_energy": "O 64%, C 20%"}, {"frequency_cm-1": 154, "symmetry": "Ag", "relative_intensity": null, "raman_active": true, "kinetic_energy": "O 40%, C 36%"}, {"frequency_cm-1": 156, "symmetry": "Au", "relative_intensity": 0, "raman_active": false, "kinetic_energy": "C 47%, O 25%"}, {"frequency_cm-1": 167, "symmetry": "Au", "relative_intensity": 0, "raman_active": false, "kinetic_energy": "Co 37%, C 35%, O 21%"}, {"frequency_cm-1": 172, "symmetry": "Ag", "relative_intensity": null, "raman_active": true, "kinetic_energy": "O 71%, C 20%", "motion": "turns C₄H₂O₄ groups"}, {"frequency_cm-1": 191, "symmetry": "Ag", "relative_intensity": null, "raman_active": true, "kinetic_energy": "O 73%"}, {"frequency_cm-1": 197, "symmetry": "Au", "relative_intensity": 2, "raman_active": false, "kinetic_energy": "O 62%, Co 26%"}, {"frequency_cm-1": 206, "symmetry": "Ag", "relative_intensity": null, "raman_active": true, "kinetic_energy": "O 71%, C 16%"}, {"frequency_cm-1": 212, "symmetry": "Au", "relative_intensity": 3, "raman_active": false, "kinetic_energy": "O 67%, C 16%"}, {"frequency_cm-1": 216, "symmetry": "Ag", "relative_intensity": null, "raman_active": true, "kinetic_energy": "O 67%, C 17%"}, {"frequency_cm-1": 221, "symmetry": "Au", "relative_intensity": 2, "raman_active": false, "kinetic_energy": "O 44%, C 28%"}, {"frequency_cm-1": 242, "symmetry": "Au", "relative_intensity": 0, "raman_active": false, "kinetic_energy": "C 75%, H 17%", "motion": "bends C₇H₆N₂ groups"}, {"frequency_cm-1": 242, "symmetry": "Ag", "relative_intensity": null, "raman_active": true, "kinetic_energy": "C 82%, H 16%", "motion": "bends C₇H₆N₂ groups"}, {"frequency_cm-1": 260, "symmetry": "Au", "relative_intensity": 4, "raman_active": false, "kinetic_energy": "Co 51%, O 29%"}, {"frequency_cm-1": 270, "symmetry": "Au", "relative_intensity": 0, "raman_active": false, "kinetic_energy": "O 64%"}, {"frequency_cm-1": 300, "symmetry": "Au", "relative_intensity": 0, "raman_active": false, "kinetic_energy": "N 57%, C 28%", "motion": "bends C₇H₆N₂ groups"}, {"frequency_cm-1": 300, "symmetry": "Ag", "relative_intensity": null, "raman_active": true, "kinetic_energy": "N 54%, C 25%", "motion": "bends C₇H₆N₂ groups"}, {"frequency_cm-1": 301, "symmetry": "Au", "relative_intensity": 2, "raman_active": false, "kinetic_energy": "O 39%, Co 29%, C 27%", "motion": "stretches Co–O"}, {"frequency_cm-1": 312, "symmetry": "Ag", "relative_intensity": null, "raman_active": true, "kinetic_energy": "O 77%", "motion": "shifts H₂O groups"}, {"frequency_cm-1": 356, "symmetry": "Ag", "relative_intensity": null, "raman_active": true, "kinetic_energy": "O 79%, C 15%", "motion": "bends C₄H₂O₄ groups"}, {"frequency_cm-1": 361, "symmetry": "Au", "relative_intensity": 0, "raman_active": false, "kinetic_energy": "O 69%, Co 22%", "motion": "shifts H₂O groups"}, {"frequency_cm-1": 432, "symmetry": "Ag", "relative_intensity": null, "raman_active": true, "kinetic_energy": "C 68%, H 30%", "motion": "bends C₇H₆N₂ groups"}, {"frequency_cm-1": 434, "symmetry": "Au", "relative_intensity": 2, "raman_active": false, "kinetic_energy": "C 70%, H 29%", "motion": "bends C₇H₆N₂ groups"}, {"frequency_cm-1": 443, "symmetry": "Ag", "relative_intensity": null, "raman_active": true, "kinetic_energy": "C 59%, N 25%, H 16%", "motion": "bends C₇H₆N₂ groups"}, {"frequency_cm-1": 446, "symmetry": "Au", "relative_intensity": 2, "raman_active": false, "kinetic_energy": "C 58%, N 25%, H 16%", "motion": "bends C₇H₆N₂ groups"}, {"frequency_cm-1": 490, "symmetry": "Ag", "relative_intensity": null, "raman_active": true, "kinetic_energy": "O 83%", "motion": "bends C₄H₂O₄ groups"}, {"frequency_cm-1": 556, "symmetry": "Ag", "relative_intensity": null, "raman_active": true, "kinetic_energy": "C 76%, N 17%", "motion": "bends C₇H₆N₂ groups"}, {"frequency_cm-1": 557, "symmetry": "Au", "relative_intensity": 0, "raman_active": false, "kinetic_energy": "C 76%, N 17%", "motion": "bends C₇H₆N₂ groups"}, {"frequency_cm-1": 586, "symmetry": "Ag", "relative_intensity": null, "raman_active": true, "kinetic_energy": "H 89%", "motion": "turns H₂O groups"}, {"frequency_cm-1": 592, "symmetry": "Au", "relative_intensity": 0, "raman_active": false, "kinetic_energy": "C 63%, H 19%", "motion": "bends C₇H₆N₂ groups"}, {"frequency_cm-1": 592, "symmetry": "Ag", "relative_intensity": null, "raman_active": true, "kinetic_energy": "C 64%, H 20%, N 16%", "motion": "bends C₇H₆N₂ groups"}, {"frequency_cm-1": 596, "symmetry": "Au", "relative_intensity": 2, "raman_active": false, "kinetic_energy": "C 37%, O 33%, H 26%", "motion": "bends C₄H₂O₄ groups"}, {"frequency_cm-1": 617, "symmetry": "Au", "relative_intensity": 3, "raman_active": false, "kinetic_energy": "H 59%, C 20%"}, {"frequency_cm-1": 625, "symmetry": "Ag", "relative_intensity": null, "raman_active": true, "kinetic_energy": "N 40%, C 33%, H 27%", "motion": "bends C₇H₆N₂ groups"}, {"frequency_cm-1": 628, "symmetry": "Au", "relative_intensity": 5, "raman_active": false, "kinetic_energy": "H 43%, N 29%, C 26%", "motion": "bends C₇H₆N₂ groups"}, {"frequency_cm-1": 642, "symmetry": "Ag", "relative_intensity": null, "raman_active": true, "kinetic_energy": "C 75%, N 18%", "motion": "bends C₇H₆N₂ groups"}, {"frequency_cm-1": 643, "symmetry": "Au", "relative_intensity": 1, "raman_active": false, "kinetic_energy": "C 71%, N 17%", "motion": "bends C₇H₆N₂ groups"}, {"frequency_cm-1": 661, "symmetry": "Ag", "relative_intensity": null, "raman_active": true, "kinetic_energy": "H 63%, C 26%"}, {"frequency_cm-1": 674, "symmetry": "Au", "relative_intensity": 13, "raman_active": false, "kinetic_energy": "O 57%, C 29%", "motion": "bends C₄H₂O₄ groups"}, {"frequency_cm-1": 676, "symmetry": "Ag", "relative_intensity": null, "raman_active": true, "kinetic_energy": "H 59%, C 29%"}, {"frequency_cm-1": 696, "symmetry": "Au", "relative_intensity": 21, "raman_active": false, "kinetic_energy": "H 83%", "motion": "turns H₂O groups"}, {"frequency_cm-1": 747, "symmetry": "Ag", "relative_intensity": null, "raman_active": true, "kinetic_energy": "O 51%, C 32%, H 17%", "motion": "bends C₄H₂O₄ groups"}, {"frequency_cm-1": 750, "symmetry": "Au", "relative_intensity": 11, "raman_active": false, "kinetic_energy": "H 75%, C 23%", "motion": "bends C₇H₆N₂ groups"}, {"frequency_cm-1": 762, "symmetry": "Ag", "relative_intensity": null, "raman_active": true, "kinetic_energy": "H 72%, C 24%", "motion": "bends C₇H₆N₂ groups"}, {"frequency_cm-1": 780, "symmetry": "Ag", "relative_intensity": null, "raman_active": true, "kinetic_energy": "C 74%, H 18%", "motion": "bends C₇H₆N₂ groups"}, {"frequency_cm-1": 781, "symmetry": "Au", "relative_intensity": 7, "raman_active": false, "kinetic_energy": "H 48%, C 42%", "motion": "bends C₇H₆N₂ groups"}, {"frequency_cm-1": 783, "symmetry": "Ag", "relative_intensity": null, "raman_active": true, "kinetic_energy": "H 86%", "motion": "bends C₇H₆N₂ groups"}, {"frequency_cm-1": 783, "symmetry": "Au", "relative_intensity": 5, "raman_active": false, "kinetic_energy": "H 54%, C 46%", "motion": "bends C₇H₆N₂ groups"}, {"frequency_cm-1": 794, "symmetry": "Au", "relative_intensity": 1, "raman_active": false, "kinetic_energy": "C 74%"}, {"frequency_cm-1": 798, "symmetry": "Ag", "relative_intensity": null, "raman_active": true, "kinetic_energy": "C 75%", "motion": "stretches C–C symmetrically"}, {"frequency_cm-1": 816, "symmetry": "Au", "relative_intensity": 3, "raman_active": false, "kinetic_energy": "C 82%", "motion": "bends C₄H₂O₄ groups"}, {"frequency_cm-1": 856, "symmetry": "Ag", "relative_intensity": null, "raman_active": true, "kinetic_energy": "H 68%, C 30%", "motion": "bends C₇H₆N₂ groups"}, {"frequency_cm-1": 861, "symmetry": "Au", "relative_intensity": 0, "raman_active": false, "kinetic_energy": "H 68%, C 29%", "motion": "bends C₇H₆N₂ groups"}, {"frequency_cm-1": 866, "symmetry": "Ag", "relative_intensity": null, "raman_active": true, "kinetic_energy": "H 67%, C 30%", "motion": "bends C₇H₆N₂ groups"}, {"frequency_cm-1": 871, "symmetry": "Au", "relative_intensity": 3, "raman_active": false, "kinetic_energy": "H 68%, C 30%", "motion": "bends C₇H₆N₂ groups"}, {"frequency_cm-1": 898, "symmetry": "Au", "relative_intensity": 0, "raman_active": false, "kinetic_energy": "C 56%, N 29%", "motion": "bends C₇H₆N₂ groups"}, {"frequency_cm-1": 898, "symmetry": "Ag", "relative_intensity": null, "raman_active": true, "kinetic_energy": "C 58%, N 30%", "motion": "bends C₇H₆N₂ groups"}, {"frequency_cm-1": 920, "symmetry": "Ag", "relative_intensity": null, "raman_active": true, "kinetic_energy": "H 80%, C 15%", "motion": "turns H₂O groups"}, {"frequency_cm-1": 925, "symmetry": "Au", "relative_intensity": 9, "raman_active": false, "kinetic_energy": "H 73%, C 19%"}, {"frequency_cm-1": 932, "symmetry": "Ag", "relative_intensity": null, "raman_active": true, "kinetic_energy": "C 61%, H 37%", "motion": "bends C₄H₂O₄ groups"}, {"frequency_cm-1": 942, "symmetry": "Au", "relative_intensity": 2, "raman_active": false, "kinetic_energy": "H 71%, C 27%", "motion": "bends C₇H₆N₂ groups"}, {"frequency_cm-1": 946, "symmetry": "Ag", "relative_intensity": null, "raman_active": true, "kinetic_energy": "H 73%, C 26%", "motion": "bends C₇H₆N₂ groups"}, {"frequency_cm-1": 981, "symmetry": "Ag", "relative_intensity": null, "raman_active": true, "kinetic_energy": "N 55%, C 32%", "motion": "bends C₇H₆N₂ groups"}, {"frequency_cm-1": 982, "symmetry": "Au", "relative_intensity": 1, "raman_active": false, "kinetic_energy": "N 58%, C 31%", "motion": "bends C₇H₆N₂ groups"}, {"frequency_cm-1": 996, "symmetry": "Ag", "relative_intensity": null, "raman_active": true, "kinetic_energy": "H 41%, C 32%, O 26%"}, {"frequency_cm-1": 997, "symmetry": "Au", "relative_intensity": 0, "raman_active": false, "kinetic_energy": "H 77%, C 21%", "motion": "bends C₇H₆N₂ groups"}, {"frequency_cm-1": 1000, "symmetry": "Ag", "relative_intensity": null, "raman_active": true, "kinetic_energy": "H 61%, C 23%", "motion": "bends C₇H₆N₂ groups"}, {"frequency_cm-1": 1001, "symmetry": "Au", "relative_intensity": 5, "raman_active": false, "kinetic_energy": "O 42%, H 28%, C 27%"}, {"frequency_cm-1": 1031, "symmetry": "Au", "relative_intensity": 0, "raman_active": false, "kinetic_energy": "H 53%, C 46%"}, {"frequency_cm-1": 1034, "symmetry": "Au", "relative_intensity": 2, "raman_active": false, "kinetic_energy": "H 82%, C 17%", "motion": "bends C₄H₂O₄ groups"}, {"frequency_cm-1": 1036, "symmetry": "Ag", "relative_intensity": null, "raman_active": true, "kinetic_energy": "C 57%, H 43%", "motion": "stretches C–C"}, {"frequency_cm-1": 1130, "symmetry": "Ag", "relative_intensity": null, "raman_active": true, "kinetic_energy": "H 57%, C 38%", "motion": "bends C₇H₆N₂ groups"}, {"frequency_cm-1": 1133, "symmetry": "Au", "relative_intensity": 0, "raman_active": false, "kinetic_energy": "H 57%, C 38%", "motion": "bends C₇H₆N₂ groups"}, {"frequency_cm-1": 1162, "symmetry": "Au", "relative_intensity": 0, "raman_active": false, "kinetic_energy": "H 70%, C 18%", "motion": "bends C₇H₆N₂ groups"}, {"frequency_cm-1": 1168, "symmetry": "Ag", "relative_intensity": null, "raman_active": true, "kinetic_energy": "H 70%, C 17%", "motion": "bends C₇H₆N₂ groups"}, {"frequency_cm-1": 1180, "symmetry": "Au", "relative_intensity": 0, "raman_active": false, "kinetic_energy": "H 84%", "motion": "bends C₇H₆N₂ groups"}, {"frequency_cm-1": 1184, "symmetry": "Ag", "relative_intensity": null, "raman_active": true, "kinetic_energy": "H 83%", "motion": "bends C₇H₆N₂ groups"}, {"frequency_cm-1": 1221, "symmetry": "Au", "relative_intensity": 0, "raman_active": false, "kinetic_energy": "C 48%, H 36%, N 16%"}, {"frequency_cm-1": 1222, "symmetry": "Ag", "relative_intensity": null, "raman_active": true, "kinetic_energy": "C 46%, H 39%, N 15%"}, {"frequency_cm-1": 1232, "symmetry": "Au", "relative_intensity": 1, "raman_active": false, "kinetic_energy": "H 75%, C 18%", "motion": "bends C₄H₂O₄ groups"}, {"frequency_cm-1": 1277, "symmetry": "Au", "relative_intensity": 7, "raman_active": false, "kinetic_energy": "H 51%, C 27%, N 22%", "motion": "bends C₇H₆N₂ groups"}, {"frequency_cm-1": 1279, "symmetry": "Ag", "relative_intensity": null, "raman_active": true, "kinetic_energy": "H 51%, C 27%, N 22%", "motion": "bends C₇H₆N₂ groups"}, {"frequency_cm-1": 1292, "symmetry": "Ag", "relative_intensity": null, "raman_active": true, "kinetic_energy": "C 47%, H 40%"}, {"frequency_cm-1": 1295, "symmetry": "Au", "relative_intensity": 4, "raman_active": false, "kinetic_energy": "C 62%, H 21%, N 17%", "motion": "stretches C–N"}, {"frequency_cm-1": 1299, "symmetry": "Ag", "relative_intensity": null, "raman_active": true, "kinetic_energy": "H 50%, C 42%"}, {"frequency_cm-1": 1334, "symmetry": "Au", "relative_intensity": 3, "raman_active": false, "kinetic_energy": "H 43%, C 37%, N 20%"}, {"frequency_cm-1": 1334, "symmetry": "Ag", "relative_intensity": null, "raman_active": true, "kinetic_energy": "H 44%, C 37%, N 19%"}, {"frequency_cm-1": 1372, "symmetry": "Au", "relative_intensity": 45, "raman_active": false, "kinetic_energy": "C 68%, O 28%", "motion": "stretches C–O symmetrically"}, {"frequency_cm-1": 1404, "symmetry": "Ag", "relative_intensity": null, "raman_active": true, "kinetic_energy": "C 75%, O 17%"}, {"frequency_cm-1": 1407, "symmetry": "Au", "relative_intensity": 3, "raman_active": false, "kinetic_energy": "C 87%", "motion": "stretches C–C antisymmetrically"}, {"frequency_cm-1": 1412, "symmetry": "Ag", "relative_intensity": null, "raman_active": true, "kinetic_energy": "C 79%"}, {"frequency_cm-1": 1445, "symmetry": "Au", "relative_intensity": 12, "raman_active": false, "kinetic_energy": "C 44%, H 38%, N 17%"}, {"frequency_cm-1": 1446, "symmetry": "Ag", "relative_intensity": null, "raman_active": true, "kinetic_energy": "C 42%, H 40%, N 18%"}, {"frequency_cm-1": 1488, "symmetry": "Au", "relative_intensity": 7, "raman_active": false, "kinetic_energy": "C 59%, H 35%"}, {"frequency_cm-1": 1490, "symmetry": "Ag", "relative_intensity": null, "raman_active": true, "kinetic_energy": "C 59%, H 34%"}, {"frequency_cm-1": 1510, "symmetry": "Au", "relative_intensity": 4, "raman_active": false, "kinetic_energy": "C 58%, N 24%, H 18%", "motion": "stretches C–N"}, {"frequency_cm-1": 1511, "symmetry": "Ag", "relative_intensity": null, "raman_active": true, "kinetic_energy": "C 59%, N 23%, H 18%", "motion": "stretches C–N"}, {"frequency_cm-1": 1531, "symmetry": "Au", "relative_intensity": 3, "raman_active": false, "kinetic_energy": "C 54%, H 37%"}, {"frequency_cm-1": 1534, "symmetry": "Ag", "relative_intensity": null, "raman_active": true, "kinetic_energy": "C 54%, H 38%"}, {"frequency_cm-1": 1547, "symmetry": "Au", "relative_intensity": 66, "raman_active": false, "kinetic_energy": "C 65%, O 24%", "motion": "stretches C–O antisymmetrically"}, {"frequency_cm-1": 1554, "symmetry": "Ag", "relative_intensity": null, "raman_active": true, "kinetic_energy": "C 68%, O 26%", "motion": "stretches C–O antisymmetrically"}, {"frequency_cm-1": 1621, "symmetry": "Au", "relative_intensity": 1, "raman_active": false, "kinetic_energy": "C 87%", "motion": "stretches C–C"}, {"frequency_cm-1": 1621, "symmetry": "Ag", "relative_intensity": null, "raman_active": true, "kinetic_energy": "C 89%", "motion": "stretches C–C"}, {"frequency_cm-1": 1641, "symmetry": "Au", "relative_intensity": 6, "raman_active": false, "kinetic_energy": "H 87%", "motion": "bends H₂O groups"}, {"frequency_cm-1": 1652, "symmetry": "Au", "relative_intensity": 0, "raman_active": false, "kinetic_energy": "C 88%", "motion": "stretches C–C"}, {"frequency_cm-1": 1653, "symmetry": "Ag", "relative_intensity": null, "raman_active": true, "kinetic_energy": "C 86%", "motion": "stretches C–C"}, {"frequency_cm-1": 1680, "symmetry": "Ag", "relative_intensity": null, "raman_active": true, "kinetic_energy": "H 86%", "motion": "bends H₂O groups"}, {"frequency_cm-1": 1689, "symmetry": "Ag", "relative_intensity": null, "raman_active": true, "kinetic_energy": "C 85%", "motion": "stretches C–C antisymmetrically"}, {"frequency_cm-1": 3151, "symmetry": "Au", "relative_intensity": 2, "raman_active": false, "kinetic_energy": "H 92%", "motion": "stretches C–H"}, {"frequency_cm-1": 3151, "symmetry": "Ag", "relative_intensity": null, "raman_active": true, "kinetic_energy": "H 92%", "motion": "stretches C–H"}, {"frequency_cm-1": 3163, "symmetry": "Au", "relative_intensity": 1, "raman_active": false, "kinetic_energy": "H 92%", "motion": "stretches C–H"}, {"frequency_cm-1": 3164, "symmetry": "Ag", "relative_intensity": null, "raman_active": true, "kinetic_energy": "H 92%", "motion": "stretches C–H"}, {"frequency_cm-1": 3170, "symmetry": "Ag", "relative_intensity": null, "raman_active": true, "kinetic_energy": "H 91%", "motion": "stretches C–H"}, {"frequency_cm-1": 3176, "symmetry": "Au", "relative_intensity": 0, "raman_active": false, "kinetic_energy": "H 92%", "motion": "stretches C–H"}, {"frequency_cm-1": 3181, "symmetry": "Ag", "relative_intensity": null, "raman_active": true, "kinetic_energy": "H 92%", "motion": "stretches C–H"}, {"frequency_cm-1": 3182, "symmetry": "Au", "relative_intensity": 0, "raman_active": false, "kinetic_energy": "H 92%", "motion": "stretches C–H"}, {"frequency_cm-1": 3212, "symmetry": "Ag", "relative_intensity": null, "raman_active": true, "kinetic_energy": "H 94%", "motion": "stretches O–H"}, {"frequency_cm-1": 3221, "symmetry": "Au", "relative_intensity": 3, "raman_active": false, "kinetic_energy": "H 92%", "motion": "stretches C–H"}, {"frequency_cm-1": 3221, "symmetry": "Ag", "relative_intensity": null, "raman_active": true, "kinetic_energy": "H 92%", "motion": "stretches C–H"}, {"frequency_cm-1": 3229, "symmetry": "Au", "relative_intensity": 86, "raman_active": false, "kinetic_energy": "H 94%", "motion": "stretches O–H"}, {"frequency_cm-1": 3253, "symmetry": "Ag", "relative_intensity": null, "raman_active": true, "kinetic_energy": "H 91%", "motion": "stretches C–H"}, {"frequency_cm-1": 3253, "symmetry": "Au", "relative_intensity": 1, "raman_active": false, "kinetic_energy": "H 91%", "motion": "stretches C–H"}, {"frequency_cm-1": 3332, "symmetry": "Au", "relative_intensity": 100, "raman_active": false, "kinetic_energy": "H 92%", "motion": "stretches N–H"}, {"frequency_cm-1": 3333, "symmetry": "Ag", "relative_intensity": null, "raman_active": true, "kinetic_energy": "H 92%", "motion": "stretches N–H"}, {"frequency_cm-1": 3557, "symmetry": "Ag", "relative_intensity": null, "raman_active": true, "kinetic_energy": "H 94%", "motion": "stretches O–H"}, {"frequency_cm-1": 3565, "symmetry": "Au", "relative_intensity": 62, "raman_active": false, "kinetic_energy": "H 94%", "motion": "stretches O–H"}]}, "ground_state": {"method": "r²SCAN+rVV10", "program": "dft", "energy_above_hull_meV_per_atom": 161, "magnetic_order": "ferromagnetic", "kind_of_order_is_decided_in_this_method": false}, "notes_on_the_results": {"notes": ["The second strongest line, at 3229 cm⁻¹, is 86% as strong as the strongest, so a small error could make them change places.", "The Born charges, as means over directions and each element's atoms, are −0.74 for N, 0.28 for H, 2.07 for Co, 0.24 for C and −1.42 for O. A line's dipole needn't follow from the mean Born charges, since their principal values run from −1.34 to −0.29 for N, from −0.18 to 1.26 for H, from 1.49 to 2.59 for Co, from −0.62 to 2.76 for C and from −2.55 to −0.75 for O.", "The lowest vibration at Γ, at 53 cm⁻¹, is too near zero to tell whether the crystal would distort.", "The remaining notes are on the crystal's structure and ground state.", "The magnetic order is undecided, since the lowest states are too close to rank with confidence."]}, "run_times": {"this_property": ["r²SCAN+rVV10 finite-difference Γ-point phonons with their ground state (47 atoms, 64 k-points, spin-polarised): 71 min on 16 vCPUs (Intel Xeon).", "r²SCAN+rVV10 single point with Berry-phase polarisation, 142 runs (47 atoms, 150 k-points, spin-polarised): 76 s to 5.5 min each on 16 vCPUs, summing to 6.8 h.", "HSE06 single point (47 atoms, 24 k-points, spin-polarised): 4.1 min on 16 vCPUs (Intel Xeon).", "HSE06 DFPT permittivity and Born charges with their ground state (47 atoms, 24 k-points, further k-points of its own for the field's response, spin-polarised): 16 min on 32 vCPUs (Intel Xeon).", "Together these used 138 vCPU-hours."]}}